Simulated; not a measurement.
{"formula": "K2LiInAs2", "space_group": "Cmce", "property": "doping limits", "method": {"name": "r²SCAN+rVV10 supercells of the charged native defects, at one k-point, corrected for their size, and set against HSE06's band edges", "program": "VASP 6.6.1, with our DFT code for the band edges and the permittivity, and pydefect 0.10.1 for the correction", "known_error": "Where two crystals' limits differed by 0.75 eV or more, the one with the lower value had reached the higher measured carrier density in 26 of 26 p-type pairs, mostly against three oxides, and 36 of 47 n-type ones, and in wide gaps the limits can be too hopeful by 0.7 eV or more."}, "notes": ["The limits are from vacancies of K, Li, In and As; interstitial K, Li, In and As; the antisites As on K, As on Li, As on In, K on As, Li on As, In on K, In on Li, K on In, Li on In and In on As. Net charges are in brackets, with any spin. With its electrons paired, each is taken at its usual charges, or, if it has none, at growing charges of both signs, up to one that is too great for it, and beyond 4 only as far as its ions' full charges lead. Unpaired electrons are tried where one of those states has a level for them. A listed state needn't be the defect's stable one anywhere in the gap, and at a high charge may include carriers that the host traps beside it. The supercell has 48 atoms, and its images lie 11.9 Å apart. There, at one mean-value k-point, away from Γ, VASP relaxed 139 defect structures with PBEsol, and then, with r²SCAN+rVV10, each defect's best at each charge that it held. A relaxation stops, often at its first step in the second functional, once it is predicted to gain under 4 meV more in the first or 8 meV in the second, and that gain is counted. One that runs out of steps may have up to 50 meV left. The size correction (after Kumagai and Oba) uses a static permittivity of 9.0 to 14.0 by axis.", "A limit is the Fermi level at which the first of these native defects costs nothing, and says nothing of whether a dopant dissolves or is shallow.", "The remaining notes are on the crystal's structure and ground state.", "The gap in r²SCAN+rVV10 is typically 20 to 30% too narrow, by our tests."], "values": {"host_band_gap_eV": 1.42, "p_type_limit_above_valence_band_eV": -0.27, "n_type_limit_below_conduction_band_eV": -0.07, "growth_for_these_limits": "the best for each doping"}, "structure": {"cell": {"a": 12.818, "b": 15.461, "c": 6.367}, "sites": [["K", "8e", 0.25, 0.1766, 0.25], ["K", "8f", 0, 0.1741, 0.7263], ["Li", "8d", 0.3805, 0, 0], ["In", "8d", 0.1319, 0, 0], ["As", "8e", 0.25, 0.3987, 0.25], ["As", "8f", 0, 0.0984, 0.2312]], "relaxed_in": "r²SCAN+rVV10", "starting_structure": "a measured one from the Crystallography Open Database"}, "ground_state": {"method": "r²SCAN+rVV10", "program": "our DFT code", "energy_above_hull_meV_per_atom": 0, "magnetic_order": "none"}, "notes_on_the_results": {"notes": ["Aligned by the mean electrostatic potential, HSE06's valence-band top lies 0.18 eV below r²SCAN+rVV10's, and its conduction-band bottom 0.08 eV above r²SCAN+rVV10's, whose gap is 1.15 eV with the supercell's settings. The chemical potentials are bounded by the crystal's competing phases, calculated in our DFT code with r²SCAN+rVV10 at 0 K. Any lower form of its own formula is ignored.", "p-type limit: −0.27 eV, counted from the valence-band top into the gap, and so inside the band. Only with the Fermi level there would In on Li (2+) cost nothing. By HSE06's edges that is too near the edge to tell whether p-type doping is hindered. This is in the growth that favours p-type doping most, with chemical potentials, counted from the elements at 0 K, of −0.41 eV for K, −0.82 eV for Li, −1.10 eV for In and −0.81 eV for As, in equilibrium with solid Li₃As from the Materials Project, solid K₅As₄ from the Materials Project and solid KLi₂As from the Materials Project.", "In that growth, with the Fermi level at the valence-band top, the formation energies, in the order in which the donors would pin it, are 0.54 eV for In on Li (2+), 0.71 eV for As on In (2+), 1.51 eV for the As vacancy (3+), 1.10 eV for the As vacancy (2+, spin 1/2), 2.83 eV for K on As (4+), 2.17 eV for K on As (3+, spin 1/2), 3.06 eV for Li on As (4+), 0.84 eV for interstitial K (+), 2.55 eV for As on Li (3+, spin 1/2), 2.57 eV for Li on As (3+, spin 1/2), 0.86 eV for interstitial Li (+), 3.51 eV for As on Li (4+), 1.77 eV for K on As (2+), 1.85 eV for As on Li (2+), 0.93 eV for As on In (+, spin 1/2), 2.82 eV for interstitial As (3+), 1.92 eV for Li on As (2+), 0.98 eV for the As vacancy (+), 2.11 eV for In on K (2+), 2.20 eV for interstitial As (2+, spin 1/2), 3.45 eV for interstitial In (3+), 2.50 eV for As on K (2+), 2.96 eV for interstitial In (2+, spin 1/2), 1.68 eV for In on Li (+, spin 1/2), 2.09 eV for interstitial As (+), 2.29 eV for In on K (+, spin 1/2), 2.31 eV for As on Li (+, spin 1/2), 2.43 eV for As on K (+, spin 1/2), 2.46 eV for K on As (+, spin 1/2), 2.52 eV for Li on As (+, spin 1/2) and 2.55 eV for interstitial In (+). Where a defect costs more at a greater charge, by these energies it never takes that charge with the Fermi level in the gap. In on Li (2+) has 4 As at 2.72 Å, 1 Li at 3.06 Å and 2 In at 3.33 Å, where Li had 4 As at 2.75 to 2.79 Å, 1 Li at 3.06 Å and 3 In at 3.19 Å (of which 1 In is now 3.39 Å away).", "n-type limit: −0.07 eV, counted from the conduction-band bottom into the gap, and so inside the band. Only with the Fermi level there would Li on In (2−), the K vacancy (−) and the Li vacancy (−) cost nothing. By HSE06's edges that is too near the edge to tell whether n-type doping is hindered. This is in the growth that favours n-type doping most, with chemical potentials, counted from the elements at 0 K, of −0.73 eV for K, −1.04 eV for Li, −0.11 eV for In and −0.87 eV for As, in equilibrium with solid KIn₄ from the Materials Project.", "In that growth, with the Fermi level at the conduction-band bottom, the formation energies, in the order in which the acceptors would pin it, are 0.15 eV for Li on In (2−), 0.07 eV for the K vacancy (−), 0.07 eV for the Li vacancy (−), 1.29 eV for the In vacancy (3−), 1.29 eV for In on As (2−), 1.42 eV for K on In (2−), 3.12 eV for As on K (4−), 2.70 eV for As on K (3−, spin 1/2), 1.91 eV for the In vacancy (2−, spin 1/2), 2.00 eV for As on K (2−), 3.10 eV for the As vacancy (3−), 1.11 eV for In on As (−, spin 1/2), 2.27 eV for As on Li (2−), 3.54 eV for As on Li (3−, spin 1/2), 4.83 eV for As on Li (4−), 1.29 eV for Li on In (−, spin 1/2), 4.24 eV for interstitial As (3−), 3.13 eV for Li on As (2−, spin 1), 6.43 eV for Li on As (4−), 1.63 eV for the As vacancy (−), 2.14 eV for interstitial As (−), 2.20 eV for As on K (−, spin 1/2), 2.38 eV for As on Li (−, spin 1/2), 5.00 eV for K on As (2−), 2.83 eV for Li on As (−, spin 1/2) and 3.96 eV for K on As (−, spin 1/2). Where a defect costs more at a greater charge, by these energies it never takes that charge with the Fermi level in the gap. Li on In (2−) has 4 As at 2.72 to 2.75 Å, 3 Li at 3.09 to 3.16 Å and 1 In at 3.16 Å, where In had 4 As at 2.70 Å and 3 Li at 3.19 Å.", "As on K (4+) and As on K (3+) are left out, since each doesn't hold that charge here, and takes electrons from the valence band or from distant atoms. The As vacancy (2−), the As vacancy (4−), interstitial As (2−), K on As (4−), K on As (3−) and Li on As (3−) are left out, since each doesn't hold that charge here, and gives electrons to the conduction band or to distant atoms. Whether a defect holds a charge was tested only in PBEsol or r²SCAN, so a state that is left out might be held with the Fermi level between r²SCAN's band edge and HSE06's. Both limits lie beyond r²SCAN's own band edges, so such a state could pin the Fermi level sooner. A hole or an electron in a wide orbital that is made of a band's own states is taken to move with that band's edge from r²SCAN to HSE06. The formation energies above include that change, which is 0.18 eV for interstitial In (2+, spin 1/2), 0.37 eV for As on Li (4+), 0.18 eV for As on Li (3+, spin 1/2), 0.18 eV for Li on As (3+, spin 1/2), 0.18 eV for In on K (+, spin 1/2), 0.17 eV for the As vacancy (3−), 0.18 eV for the In vacancy (2−, spin 1/2), 0.17 eV for interstitial As (3−), 0.17 eV for As on Li (4−), 0.08 eV for As on Li (3−, spin 1/2), 0.17 eV for K on As (2−), 0.33 eV for Li on As (4−) and 0.18 eV for Li on In (−, spin 1/2)."]}, "run_times": {"this_property": ["Our DFT code, r²SCAN single point (24 atoms, 16 k-points): 22 s on 4 vCPUs (AMD EPYC).", "Our DFT code, r²SCAN single point (24 atoms, 72 k-points): 12 s on 16 vCPUs (AMD EPYC).", "Our DFT code, r²SCAN single point with band energies (24 atoms, 16 k-points, bands at 31 k-points): 12 s on 16 vCPUs (AMD EPYC).", "Our DFT code, r²SCAN single point with band energies, 3 runs (24 atoms, 16 k-points): from 27 s (bands at 9 k-points) to 31 s (bands at 5 k-points) on 4 vCPUs (AMD EPYC), summing to 86 s.", "Our DFT code, HSE06 single point with band energies (24 atoms, 45 k-points, bands at 1 k-point): 5.1 min on 32 vCPUs (AMD EPYC).", "Our DFT code, r²SCAN single point with band energies (24 atoms, 45 k-points, bands at 4 k-points): 12 s on 16 vCPUs (AMD EPYC).", "Our DFT code, r²SCAN DFPT Γ-point phonons, permittivity and Born charges with their ground state (24 atoms, 45 k-points, further k-points of its own for the field's response): 2.9 min on 16 vCPUs (AMD EPYC).", "pydefect, finite-size charge corrections, 197 runs: 1 to 3 s each on 4 vCPUs, summing to 6.9 min.", "Its runs, timed or not, include those on the perfect crystal, and any on an element, but not those behind its hull of competing phases."]}}